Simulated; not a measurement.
{"formula": "NbRh", "space_group": "P2/m", "property": "Bader charges", "method": {"name": "r²SCAN, with Bader's analysis of the density", "program": "our DFT code", "known_error": "In our tests on over 100 crystals, our DFT code's and VASP's mean charges of an element differed by 0.01 e in the median, and by about 0.3 e at most, in perchlorates, where our DFT code's match a calculation with all the electrons."}, "notes": ["Sites are numbered by element in the order of the structure's list, and are given only where an element's atoms differ by 0.05 e or more.", "A Bader charge is not an oxidation state: in a salt it's usually smaller, and in an alloy it also counts how the atoms share the space.", "Our own script averages the atoms' charges, and gives any maximum of the density on a bond between two like atoms of a non-metal or metalloid to those atoms.", "Electrons between the atoms, as in an electride, count as an atom's unless the density has a maximum there.", "The remaining notes are on the crystal's structure and ground state.", "A real form can lie above another if it is made at high pressure or temperature. DFT can also misrank two forms, as r²SCAN puts rutile above anatase, and hcp Co above bcc."], "caution": "The crystal's structure or ground state is in some doubt; see the notes after the results.", "structure": {"cell": {"a": 4.867, "b": 2.838, "c": 7.017, "beta": 104.03}, "sites": [["Nb", "1a", 0, 0, 0], ["Nb", "2m", 0.2554, 0, 0.6654], ["Rh", "1e", 0.5, 0.5, 0], ["Rh", "2n", 0.2557, 0.5, 0.333]], "relaxed_in": "r²SCAN", "starting_structure": "a calculated one from the Materials Project"}, "values": {"mean_charges_e": {"Nb": 1.05, "Rh": -1.05}, "charges_of_unlike_sites_e": {"Nb1": 1.02, "Nb2": 1.07}, "mean_basin_volumes_Å3": {"Nb": 13.6, "Rh": 17.7}}, "ground_state": {"method": "r²SCAN", "program": "our DFT code", "energy_above_hull_meV_per_atom": 18, "magnetic_order": "none"}, "notes_on_the_results": {"notes": ["The remaining notes are on the crystal's structure and ground state.", "Another structure of this formula, a measured one (COD 2310202) in space group P4/mmm, lies 18 meV per atom below the crystal."]}, "run_times": {"this_property": ["Our DFT code, r²SCAN single point with Bader charges (6 atoms, 910 k-points): 14 s on 4 vCPUs (AMD EPYC)."]}}